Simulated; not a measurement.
{"series": "Cr adatoms on θ-TaN(0001), with different endings", "what_changes": "the surface's ending", "about": "These values are gathered from the members' own records, and the series may have further members that aren't given here. A pair of members is compared in the methods that have both. The methods disagree on it if two put it in opposite orders, each by more than any stated margin, and it's otherwise too close to tell if one is within that margin. Signs are counted likewise. A percentage is null where the mean size is within the margin. Agreement between methods doesn't show that they're right.", "quantities": [{"quantity": "barrier for hopping, in the easiest direction, in eV", "methods_and_checks": ["Plane-wave PAW in the DFT code. Sites and paths were searched on a learned potential that was corrected to each member's first method, and were converged in every semilocal one, while any hybrid's values are single points. A barrier for hopping is the highest saddle on the lowest route that was found from the adatom's lowest site to a copy of it, less that site's energy. On flat faces, mostly of metals, r²SCAN+rVV10's barriers have a median error of 26% against 87 measurements, which misses our mark of 20%. Only 9 of them weren't on metals."], "members": [{"member": "bare θ-TaN(0001), ending in Ta", "note": "Its own record lists a doubt.", "rev-vdW-DF2": 0.119, "r²SCAN+rVV10": 0.097, "RPBE": 0.102}, {"member": "θ-TaN(0001), with a full layer of NH in the places of the next N", "note": "Its own record lists a doubt, and the adatom is only metastable on the surface. The search's lowest site opens no bond of the surface's caps. A separate start, with the atom inside one of the surface's bonds to H, ended with one N–H bond open, 0.65 eV lower in rev-vdW-DF2. So any barriers are those of a metastable adatom, and the barrier to that reaction wasn't calculated. Any adsorption energy in this series is that of the opened structure.", "rev-vdW-DF2": 1.285, "r²SCAN+rVV10": 1.035, "RPBE": 1.134}], "agreement": {"margin": 0.02, "all methods": {"on_each_member's_sign": {"agree": 2, "disagree": 0}, "on_each_pair's_order": {"agree": 1, "disagree": 0}}, "r²SCAN+rVV10 against rev-vdW-DF2": {"on_each_member's_sign": {"agree": 2, "disagree": 0}, "on_each_pair's_order": {"agree": 1, "disagree": 0}, "mean_difference": -0.136, "mean_absolute_difference_as_percent_of_the_mean_size": 19.4, "mean_absolute_difference_in_changes_between_members_as_percent_of_their_mean_size": 19.6}, "RPBE against rev-vdW-DF2": {"on_each_member's_sign": {"agree": 2, "disagree": 0}, "on_each_pair's_order": {"agree": 1, "disagree": 0}, "mean_difference": -0.084, "mean_absolute_difference_as_percent_of_the_mean_size": 12.0, "mean_absolute_difference_in_changes_between_members_as_percent_of_their_mean_size": 11.5}}}, {"quantity": "adsorption energy, in eV", "methods_and_checks": ["Plane-wave PAW in the DFT code. Sites and paths were searched on a learned potential that was corrected to each member's first method, and were converged in every semilocal one, while any hybrid's values are single points. An adsorption energy is from the clean slab and the free atom, and is negative where the atom binds. Against 26 measured adsorption energies of metal atoms, nearly all on metals, r²SCAN+rVV10's median error is 26% (0.53 eV; always guessing the measured median gives 15%), and it binds too strongly in 21. That misses our mark of 10%."], "members": [{"member": "bare θ-TaN(0001), ending in Ta", "note": "Its own record lists a doubt.", "rev-vdW-DF2": -3.44, "r²SCAN+rVV10": -3.493, "RPBE": -3.042}, {"member": "θ-TaN(0001), with a full layer of NH in the places of the next N", "note": "Its own record lists a doubt, and the adatom is only metastable on the surface. The search's lowest site opens no bond of the surface's caps. A separate start, with the atom inside one of the surface's bonds to H, ended with one N–H bond open, 0.65 eV lower in rev-vdW-DF2. So any barriers are those of a metastable adatom, and the barrier to that reaction wasn't calculated. Any adsorption energy in this series is that of the opened structure.", "rev-vdW-DF2": -3.319, "r²SCAN+rVV10": -2.909, "RPBE": -2.532}], "agreement": {"margin": 0.02, "all methods": {"on_each_member's_sign": {"agree": 2, "disagree": 0}, "on_each_pair's_order": {"agree": 1, "disagree": 0}}, "r²SCAN+rVV10 against rev-vdW-DF2": {"on_each_member's_sign": {"agree": 2, "disagree": 0}, "on_each_pair's_order": {"agree": 1, "disagree": 0}, "mean_difference": 0.179, "mean_absolute_difference_as_percent_of_the_mean_size": 6.9, "mean_absolute_difference_in_changes_between_members_as_percent_of_their_mean_size": 382.6}, "RPBE against rev-vdW-DF2": {"on_each_member's_sign": {"agree": 2, "disagree": 0}, "on_each_pair's_order": {"agree": 1, "disagree": 0}, "mean_difference": 0.593, "mean_absolute_difference_as_percent_of_the_mean_size": 17.5, "mean_absolute_difference_in_changes_between_members_as_percent_of_their_mean_size": 321.5}}}]}